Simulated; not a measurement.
{"formula": "Mg3(AsO4)2·8H2O", "space_group": "C2/m", "property": "spin–orbit splittings at the band edges", "method": {"name": "r²SCAN with spin–orbit coupling", "program": "dft", "known_error": "In our tests on 11 semiconductors with no atom heavier than tellurium, r²SCAN's split-off energies were typically 5% under the measured ones (in Carrier and Wei, arXiv:cond-mat/0403409), while its gaps are usually too narrow, and its spin splittings have had only one test against measurement (Sakano et al., arXiv:1205.3005)."}, "notes": ["The bands, and so the gap, were made self-consistent with spin–orbit coupling, with no atom moved.", "The crystal has an inversion, which with time reversal keeps every level twofold, so no band's spins are split.", "The remaining notes are on the crystal's structure and ground state.", "The gap in r²SCAN+rVV10 is typically 20 to 30% too narrow, by our tests."], "values": {"r²SCAN_gap_without_the_coupling_eV": 5.12, "r²SCAN_gap_with_the_coupling_eV": 5.12, "valence_top_at": "Γ", "conduction_bottom_at": "Γ", "valence_spin_splitting_meV": 0, "valence_spin_splitting_coefficient_α_eV_Å": 0, "conduction_spin_splitting_meV": 0, "conduction_spin_splitting_coefficient_α_eV_Å": 0}, "structure": {"cell": {"a": 10.208, "b": 13.061, "c": 4.712, "beta": 105.15}, "sites": [["Mg", "2a", 0, 0, 0], ["Mg", "4g", 0, 0.3831, 0], ["H", "8j", 0.0364, 0.2127, 0.2832], ["H", "8j", 0.1257, 0.2966, 0.489], ["H", "8j", 0.1228, 0.0817, 0.6418], ["H", "8j", 0.1872, 0.1308, 0.9525], ["As", "4i", 0.3158, 0, 0.3758], ["O", "4i", 0.149, 0, 0.3802], ["O", "4i", 0.4079, 0, 0.7285], ["O", "8j", 0.0976, 0.2704, 0.2863], ["O", "8j", 0.0987, 0.1142, 0.812], ["O", "8j", 0.1577, 0.3902, 0.7909]], "relaxed_in": "r²SCAN+rVV10", "starting_structure": "a guess, made by putting other elements into another crystal's structure, and relaxing or resizing it with learned potentials"}, "ground_state": {"method": "r²SCAN+rVV10", "program": "dft", "energy_above_hull_meV_per_atom": 0, "magnetic_order": "none"}, "notes_on_the_results": {"notes": ["Without the coupling, neither edge is a threefold level that lies clear of the other bands, so no split-off energy is given."]}, "run_times": {"this_property": ["r²SCAN single point (37 atoms, 36 k-points): 7 s on 4 vCPUs (AMD EPYC).", "r²SCAN single point (37 atoms, 144 k-points): 13 s on 16 vCPUs (Intel Xeon).", "r²SCAN single point with band energies, 2 runs (37 atoms, 36 k-points): 7 s (bands at 5 k-points) and 13 s (bands at 91 k-points) on 16 vCPUs (Intel Xeon).", "r²SCAN+SOC single point with band energies (37 atoms, 36 k-points, with a search for the band edges over many further k-points): 25 s on 16 vCPUs (Intel Xeon).", "Together these used 16 vCPU-minutes."]}}